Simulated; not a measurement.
{"material": "AuSn₄ with In on 5 of 16 Sn sites", "family": "alloyed compounds of solder joints and wire bonds", "design": {"compound": "AuSn4", "pad_additive": "none", "pad_percent": 10, "solder_additive": "In", "solder_percent": 30}, "formula": "Au4Sn11In5", "started_from": "a measured structure of the plain compound (Journal of the Less Common Metals, 1984; Crystallography Open Database 1510307)", "space_group_of_that_start": "Aea2", "method": "r²SCAN, at 0 K, with the cell and atoms relaxed and without spin–orbit coupling", "check_against_measurements": {"summary": "For plain compounds the change of volume passed its check against diffraction, where differences between two missed by 1.6 percentage points (root mean square, 106 crystals), or 2.1 for those of Fe and Co (19). So did an additive's effect on it in alloys without Fe or Co, missing by 0.8 in 10 series. The heat was compared with calorimetry on 52 crystals, and on 11 additions, whose effects it missed by 3.7 kJ for each mole of atoms, against a bar of 2.5, and the energy above rivals is unchecked.", "properties": {"change of volume": {"bar": "missed, with an error in an additive's effect of 1.01 percentage points in alloys with Fe or Co, the only ones that missed, against a bar of 1 and 1.7 for predicting no change", "least_change_taken_as_resolved": "2.2 percentage points"}, "heat of reaction": {"bar": "missed, with an error in a change of 11 kJ for each mole of atoms, against a bar of 8 and 27 for predicting no change", "least_change_taken_as_resolved": "11.1 kJ/mol of atoms"}}}, "warnings": "The compound is in the lowest of the ordered structures that were tried, which isn't always the one that is known, and it may form only when hot or under pressure. Most measured compounds of Cu, Ni, Fe and Co give out more heat than is calculated, so a positive heat needn't mean that one doesn't form. The rivals are the elements and a list of binary compounds, calculated in the same way, with no solid solutions or ternary compounds. Phonons aren't tested.", "volume_change_on_forming_from_the_solid_elements_percent": -0.17, "heat_of_formation_kJ_per_mole_of_atoms": -10.52, "energy_above_its_rivals_kJ_per_mole_of_atoms": 4.49, "rivals_lowest_mixture_by_shares_of_the_atoms": {"Sn": 0.4, "AuIn2": 0.375, "AuSn2": 0.225}, "largest_move_of_an_atom_on_relaxing_angstrom": 0.09, "largest_strain_of_the_cells_shape_percent": 1.1, "passes_the_test_of_stability": true, "test_of_stability": "On relaxing, no atom moves by over 0.6 Å and the cell's shape strains by at most 12%. The crystal also lies at most 5 kJ for each mole of atoms above its rivals, or, if the compound without additives already lies above its own rivals, at most 5 kJ more than that.", "volume_cubic_angstrom_per_atom": 25.192, "density_g_per_cm3": 8.792, "structure_before_relaxing": {"cell_angstrom": [[6.7261, 0.0, 0.0], [3.1817, 8.6849, 0.0], [3.1817, -1.1596, 8.6071]], "symbols": ["Au", "Au", "Sn", "In", "Sn", "Sn", "In", "In", "Sn", "Sn", "Au", "Au", "Sn", "Sn", "Sn", "Sn", "In", "In", "Sn", "Sn"], "fractional_positions": [[0.0, 0.0, 0.0], [0.0, 0.5, -0.0], [0.2416, 0.1913, 0.0274], [0.2416, 0.6879, 0.8518], [0.2416, 0.5274, 0.1913], [0.2416, 0.3518, 0.6879], [0.7182, 0.48695, 0.31815], [0.7182, 0.65395, 0.82275], [0.7182, 0.31815, 0.98695], [0.7182, 0.82275, 0.15395], [-0.0, 0.5, 0.5], [0.0, -0.0, 0.5], [0.2416, 0.6913, 0.5274], [0.2416, 0.1879, 0.3518], [0.2416, 0.0274, 0.6913], [0.2416, 0.8518, 0.1879], [0.7182, 0.98695, 0.81815], [0.7182, 0.15395, 0.32275], [0.7182, 0.81815, 0.48695], [0.7182, 0.32275, 0.65395]]}, "structure_after_relaxing": {"cell_angstrom": [[6.7313, -0.0251, 0.0329], [3.1521, 8.6032, 0.0291], [3.2292, -1.1495, 8.7023]], "symbols": ["Au", "Au", "Sn", "In", "Sn", "Sn", "In", "In", "Sn", "Sn", "Au", "Au", "Sn", "Sn", "Sn", "Sn", "In", "In", "Sn", "Sn"], "fractional_positions": [[-0.01281, 0.0049, 0.0062], [-0.01525, 0.50319, 0.00523], [0.2469, 0.1887, 0.02373], [0.24638, 0.68884, 0.85085], [0.24043, 0.52525, 0.18817], [0.23806, 0.35858, 0.69198], [0.71981, 0.48557, 0.31879], [0.72102, 0.65053, 0.82182], [0.72219, 0.31879, 0.98514], [0.73179, 0.81742, 0.15233], [-0.01524, 0.5031, 0.50176], [-0.0144, 0.00382, 0.50232], [0.2421, 0.68905, 0.52292], [0.24511, 0.18925, 0.35191], [0.23979, 0.02394, 0.69031], [0.24815, 0.85597, 0.189], [0.72669, 0.98372, 0.81913], [0.72095, 0.15244, 0.3217], [0.72273, 0.81884, 0.48429], [0.724, 0.31849, 0.65284]]}, "additives_sites": "One ordered arrangement, the lowest that the learned potential PET-MAD found on relaxing candidates. It also gave the starting volume.", "unused_percentage": "Where the design's additive is \"none\", nothing is added, and the percentage beside it has no effect.", "run_times": ["search of arrangements with the learned potential PET-MAD (20 atoms): 55 s on 16 vCPUs (Intel Xeon).", "r²SCAN relaxation of the cell, 2 runs (20 atoms): 307 to 984 s each on 16 vCPUs (AMD EPYC).", "r²SCAN bands in the DFT code (20 atoms): 241 s on 16 vCPUs (AMD EPYC)."]}